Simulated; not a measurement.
{"molecule": "GaH2(OMe)", "what": "The cross section and rate for the ionisation of dihydrido(methoxo)gallium by electrons, with its polarisability, in the gas", "formula": "CH5GaO", "ligands": {"OMe": "methoxo"}, "about": "Each species is calculated as one molecule in vacuum, in its lowest form found. Molecules are chosen to fill series, and some have never been made.", "series": ["The ions of MH2(OMe), in the gas", "The ions of Ga(OMe)X2, in the gas", "The ions of GaH2X, in the gas", "The ions of GaHₙ(OMe), in the gas", "The ions of GaH₃₋ₙ(OMe)ₙ, in the gas"], "method": {"structure": "The lowest form found of the neutral, a singlet, from starts that the learned potential OrbMol-v2 proposed. It was relaxed in ωB97X-D3(BJ), in PySCF.", "cross_section": "The binary-encounter-Bethe (BEB) model of Kim and Rudd (Phys. Rev. A 50, 3954), a formula with no fitted constant, on the binding and kinetic energies of Hartree–Fock orbitals from PySCF 2.15.1. Those are in def2-TZVP. The level with the largest share (98%) of the orbital that ωB97X-D3(BJ)'s ion lacks is moved to ωB97M-V's vertical ionisation energy, as is any that lies above that, and the others keep Hartree–Fock's energies, which are often too deep. The rates depend strongly on those levels, so they're rougher than the peak. It's the total over all the ions that a collision gives, but leaves out excitation followed by autoionisation. Orbitals of like energies are listed together. Atoms beyond Ne have that basis uncontracted, and SBKJC core potentials, after Huo and Kim (Chem. Phys. Lett. 319, 576). Ionisation from those cores is left out.", "on_G₀W₀'s_levels": "The same sum, on ωB97X-D3(BJ)'s orbitals in that basis, with their binding energies from PySCF's G₀W₀ (density-fitted, by analytic continuation), and with no level moved. Each estimates a band of the photoelectron spectrum, without spin–orbit coupling, though beyond about 20 eV a real band often breaks up into satellites. Levels that DFT puts deeper than 40 eV only keep DFT's energies, and are marked so. A level's make-up is Löwdin's, in the free atoms' orbitals.", "dipole_and_polarisability": "ωB97M-V without its VV10 term, in PySCF, with all electrons in x2c-TZVPPall and diffuse functions. The polarisability is the electronic part alone, from the dipole in small static fields."}, "checks_against_measurements": ["On 13 measured peak cross sections of main-group molecules (etchants, CO2 and halides of Si, Ga, Ge and Sn), BEB on Hartree–Fock's levels is off by a mean of 1.54 Å² (20.6%), and it misses the limits that were set beforehand (20% in values, 50% in their differences, and 85% of those with the right sign). Its mean signed error is -9.8%, and its largest is 3.71 Å². Its differences between related molecules are 38% off, and 10 of the 11 that are clearly not zero have the right sign. On those 13, BEB on G₀W₀'s levels is off by 22.7%, and misses the limits too. On 7 more (alcohols, oxides of nitrogen and C2H2), which are too few to judge, the two are off by 12.5% and 20.6%, or 16.1% and 19.5% with a rough value for SiMe4.", "The rates, and the cross sections away from the peak, aren't checked.", "On 240 measured photoelectron bands up to 20 eV, of 50 small closed-shell molecules with no metal (matched in order), G₀W₀ is off by a mean of 0.24 eV (1.6%) and at most 1.0 eV, which passes the limit of 3% that was set beforehand. On 58 measured first bands of closed shells, many with heavy atoms, G₀W₀ is off by a mean of 0.15 eV (1.3%) and at most 0.5 eV, which passes the limit of 3% that was set beforehand. Radicals' aren't checked.", "On 16 measured polarisabilities (of hydrides, halides, three metallocenes and OsO4), ωB97M-V is off by a mean of 0.31 Å³ (3.6%), which passes the limit of 6% that was set beforehand, as do its trends. It had no case like this one, so this counts as unchecked."], "vertical_ionisation_energy_eV": {"ωB97M-V": 10.2, "PBE0-D3(BJ)": 10.09, "r²SCAN-D4": 10.01, "B2GP-PLYP-D3(BJ)": 10.31, "CCSD(T)": 10.36}, "Hartree–Fock_orbitals_[binding_eV,kinetic_eV,electrons]": [[11.6, 52.5, 2, "moved to the ionisation energy"], [11.7, 39.2, 2], [12.2, 36.5, 2], [14.5, 32.8, 2], [16.1, 39.3, 2], [16.4, 33.9, 2], [17.7, 36.4, 2], [24.4, 46.0, 2], [32.0, 345.9, 10], [35.8, 88.5, 2], [123.2, 166.7, 6], [179.2, 88.6, 2], [306.4, 436.0, 2], [558.6, 794.5, 2]], "BEB_cross_section_Å²": {"12 eV": 0.193, "15 eV": 0.955, "20 eV": 2.61, "30 eV": 5.12, "50 eV": 7.35, "70 eV": 7.97, "100 eV": 7.94, "200 eV": 6.61, "500 eV": 4.14, "1000 eV": 2.61}, "its_peak": {"eV": 82, "Å²": 8.03}, "BEB_rate_coefficient_for_Maxwellian_electrons_m³_per_s": {"kT = 2 eV": {"value": 1.5e-16, "with_the_methods'_highest_and_lowest_ionisation_energies": [1.4e-16, 1.5e-16]}, "kT = 3 eV": {"value": 1.3e-15, "with_the_methods'_highest_and_lowest_ionisation_energies": [1.3e-15, 1.4e-15]}, "kT = 5 eV": {"value": 9.3e-15, "with_the_methods'_highest_and_lowest_ionisation_energies": [9.1e-15, 9.5e-15]}, "kT = 10 eV": {"value": 5.1e-14, "with_the_methods'_highest_and_lowest_ionisation_energies": [5.1e-14, 5.2e-14]}}, "on_G₀W₀'s_levels": {"G₀W₀_levels_[binding_eV,kinetic_eV,electrons,make-up]": [[10.5, 55.2, 2, "69% O 2p"], [10.8, 55.3, 2, "61% O 2p, 26% H 1s"], [11.7, 27.6, 2, "56% H 1s, 28% Ga 4p"], [13.9, 40.9, 2, "32% H 1s, 23% O 2p"], [15.2, 34.4, 4, "45% C 2p, 24% H 1s"], [16.5, 35.8, 2, "30% O 2p, 26% Ga 4s"], [21.9, 55.2, 2, "35% C 2s, 32% H 1s"], [26.6, 347.5, 10, "98% Ga 3d"], [30.4, 77.6, 2, "63% O 2s"], [105.4, 165.6, 6, "100% Ga 3p", "DFT's"], [156.2, 87.9, 2, "99% Ga 3s", "DFT's"], [280.5, 435.6, 2, "99% C 1s", "DFT's"], [522.4, 793.9, 2, "100% O 1s", "DFT's"]], "BEB_cross_section_Å²": {"12 eV": 0.251, "15 eV": 1.1, "20 eV": 2.98, "30 eV": 5.67, "50 eV": 8.06, "70 eV": 8.69, "100 eV": 8.64, "200 eV": 7.2, "500 eV": 4.53, "1000 eV": 2.87}, "its_peak": {"eV": 81, "Å²": 8.75}, "BEB_rate_coefficient_for_Maxwellian_electrons_m³_per_s": {"kT = 2 eV": 1.7e-16, "kT = 3 eV": 1.5e-15, "kT = 5 eV": 1.1e-14, "kT = 10 eV": 5.7e-14}, "agreement": "Its first level, at 10.51 eV, is 3% above ωB97M-V's vertical ionisation energy. Its peak is 9% above that on Hartree–Fock's levels, and its rate at kT = 3 eV is 15% above theirs."}, "in_ωB97M-V": {"dipole_moment_D": 1.17, "mean_polarisability_Å³": 7.07}, "atoms_in_ωB97X-D3(BJ)_Å": "Ga 0.000 0.000 0.000; H -0.530 -1.217 0.821; H -0.764 0.953 -0.957; C 2.600 -0.385 1.002; O 1.736 0.365 0.176; H 3.052 0.269 1.757; H 3.406 -0.818 0.400; H 2.086 -1.203 1.524", "run_times": ["ωB97X-D3(BJ) relaxations of a neutral species, with its vibrations, and its single points in four functionals and with spin–orbit coupling, and its ions at that structure, its Hartree–Fock orbitals and its dipole in small fields, in PySCF (8 atoms): 203 s on 4 vCPUs (AMD EPYC).", "ωB97X-D3(BJ) single points of a neutral and its cation, with the neutral's Hartree–Fock orbitals and G0W0 levels, in PySCF (8 atoms): 35 s on 4 vCPUs (AMD EPYC)."]}